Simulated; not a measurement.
{"formula": "Rb3Mo2Br9", "space_group": "P6_3/mmc", "property": "magnetic ground state among collinear orders", "method": {"name": "r²SCAN+U+rVV10 (U = 2.7 eV on Mo)", "program": "dft", "known_error": "On oxides and halides with a U in our tests, it told rightly whether a magnet has a net moment or is an antiferromagnet in 158 of 184, missed measured ordered moments by 0.3 μB on average, and gave an order to 10 of 11 that really have none. Its competing phases and elements may have used one too. Put on one zero, their energies agreed within 0.13 meV per atom in nine of ten, but about one magnetic run in fifty ended in another state."}, "notes": ["The moments are spins alone, and a site's is that within a sphere whose radius is about 0.4 of its atom's shortest bond. That holds only a third to three quarters of a 4d or 5d ion's spin."], "caution": "Some of these results are doubtful; see the notes after them.", "structure": {"cell": {"a": 7.42, "c": 18.756}, "sites": [["Rb", "2b", 0, 0, 0.25], ["Rb", "4f", "1/3", "2/3", 0.0668], ["Mo", "4f", "1/3", "2/3", 0.6622], ["Br", "6h", 0.5013, 1.0026, 0.25], ["Br", "12k", 0.1677, 0.3354, 0.5868]], "relaxed_in": "r²SCAN+U+rVV10 (U = 2.7 eV on Mo)", "starting_structure": "a measured one from the Crystallography Open Database"}, "values": {"magnetic_order": "antiferromagnetic", "kind_of_order_is_decided_in_this_method": true, "net_moment_μB_per_formula_unit": 0.0, "site_moments_μB": {"Mo": [2.22, -2.22]}, "list_of_orders": [{"order": "the ground state's order (spins opposed in all of the Mo–Mo pairs at 3.29 Å, 2/3 at 7.42 Å and 2/3 at 7.44 Å)", "energy_meV_per_magnetic_atom": -63}, {"order": "spins opposed in all of the Mo–Mo pairs at 3.29 Å, 2/3 at 7.42 Å and 1/3 at 7.44 Å", "energy_meV_per_magnetic_atom": -62}, {"order": "spins opposed in all of the Mo–Mo pairs at 3.29 Å, none at 7.42 Å and all at 7.44 Å", "energy_meV_per_magnetic_atom": -61}, {"order": "spins opposed in all of the Mo–Mo pairs at 3.29 Å, none at 7.42 Å and none at 7.44 Å", "energy_meV_per_magnetic_atom": -59}, {"order": "parallel spins", "energy_meV_per_magnetic_atom": 0}]}, "ground_state": {"method": "r²SCAN+U+rVV10", "program": "dft", "energy_above_hull_meV_per_atom": 0}, "notes_on_the_results": {"notes": ["By their coarse meshes of k-points, the list's energies can be several meV off.", "Spins are opposed in all of the Mo–Mo pairs at 3.29 Å. The spins form alternating (102) layers, 1.8 Å apart.", "This is the lowest state found from 17 collinear starts. The list's distances and energies, per Mo, are from rougher runs with fewer k-points, on one structure close to the final one. With the two compared states relaxed and with the full k-points, this state lies 43 meV per Mo below parallel spins. The list leaves out further states, from −3.0 up.", "The gap in r²SCAN+U+rVV10 may be too narrow, but a U on Mo or W can also open a gap in a crystal that is really a metal.", "A U works against bonds between atoms of Mo or W, and favours moments in their place: in our tests with r²SCAN, it removed the pairs of MoO₂'s measured structure, and took the real La₂Mo₂O₇ from 9 to 67 meV per atom above the hull. Here such atoms have moments and lie near enough to bond, so those moments, the structure and any gap may be false, and the crystal may seem more stable than it is."]}}